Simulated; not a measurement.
{"formula": "MnCu6Au5", "space_group": "Immm", "property": "Mössbauer parameters", "of": {"nucleus": "197Au"}, "method": {"name": "r²SCAN", "program": "dft", "known_error": "Those of linear gold(I) were 11 to 38% too small, and those of square-planar gold(III) up to 1.9 mm/s off, most of all where the measured one is near zero. These runs use the DFT code's usual PAW data, as the ground state did."}, "notes": ["The hyperfine field rests on the calculated magnetic order, leaves out its orbital and dipolar parts, which can be as large, and isn't given as a value. It has hardly been tested at this nucleus, and may be several times off.", "Spin–orbit coupling is left out, which can move the gradients at and beside Au. In our tests it moved some heavy elements' by next to nothing, and Bi's in Bi₂Se₃ by over half.", "The gradients are those of the magnetic state, whose order, uneven filling of the orbitals or slight distortion can give a site a gradient or an asymmetry that the structure's symmetry forbids.", "Where the asymmetry is near 1, the signs and Vzz's axis say little.", "The line was fitted to shifts from −1.47 to +2.45 mm/s, so one outside that range may be further off.", "The remaining notes are on the crystal's structure and ground state.", "r²SCAN can give a metal moments that are too large, or that the real one lacks, and can choose the wrong order."], "caution": "Some of these results are doubtful; see the notes after them.", "structure": {"cell": {"a": 3.94, "b": 7.298, "c": 11.975}, "sites": [["Mn", "2a", 0, 0, 0], ["Cu", "4h", 0, 0.2464, 0.5], ["Cu", "8l", 0, 0.251, 0.1664], ["Au", "2d", 0.5, 0, 0.5], ["Au", "4i", 0, 0, 0.33], ["Au", "4j", 0.5, 0, 0.1578]], "relaxed_in": "r²SCAN", "starting_structure": "a calculated one from the Alexandria database"}, "values": {"sites": {"Au1": {"isomer_shift_mm_per_s": null, "quadrupole_splitting_mm_per_s": -0.47, "Vzz_1e21_V_per_m2": -3.98, "asymmetry": 0.88, "Vzz_axis": "along c", "contact_hyperfine_field_T": null}, "Au2": {"isomer_shift_mm_per_s": null, "quadrupole_splitting_mm_per_s": 0.63, "Vzz_1e21_V_per_m2": 5.68, "asymmetry": 0.57, "Vzz_axis": "along b", "contact_hyperfine_field_T": null}, "Au3": {"isomer_shift_mm_per_s": null, "quadrupole_splitting_mm_per_s": 0.35, "Vzz_1e21_V_per_m2": 3.29, "asymmetry": 0.25, "Vzz_axis": "along b", "contact_hyperfine_field_T": null}}}, "ground_state": {"method": "r²SCAN", "program": "dft", "energy_above_hull_meV_per_atom": 33, "magnetic_order": "ferromagnetic", "kind_of_order_is_decided_in_this_method": false}, "notes_on_the_results": {"notes": ["The parameters are for atoms at rest. Velocities are for the γ ray of 77.3 keV. The splitting has the sign of eQVzz, for the ground level's tabulated quadrupole moment Q of +547 mb (Stone, IAEA, INDC(NDS)-0833, 2021). A site's number counts its element's sites in the structure's order.", "At Au1 the isomer shift comes out as +1.61 mm/s.", "At Au1 the calculation gives a contact hyperfine field of −7.3 T, counted as positive along the crystal's net spin moment.", "At Au2 the isomer shift comes out as +1.58 mm/s.", "At Au2 the calculation gives a contact hyperfine field of −2.5 T, counted as positive along the crystal's net spin moment.", "At Au3 the isomer shift comes out as +2.57 mm/s.", "At Au3, a coarser mesh of k-points changes the quadrupole splitting by 0.03 mm/s.", "At Au3 the calculation gives a contact hyperfine field of −89.9 T, counted as positive along the crystal's net spin moment.", "By Löwdin's projections in the DFT code, Au1's d orbitals hold 9.75 electrons, and dxy + dx²−y² − (dxz + dyz)/2 − dz² is 0.00, with z along the axis of Vzz; Au2's d orbitals hold 9.76 electrons, and dxy + dx²−y² − (dxz + dyz)/2 − dz² is −0.01, with z along the axis of Vzz; Au3's d orbitals hold 9.73 electrons, and dxy + dx²−y² − (dxz + dyz)/2 − dz² is −0.02, with z along the axis of Vzz. These counts move charge from anions to cations, so they compare only between sites with like neighbours, and to about 0.03 electron. A positive imbalance makes Vzz more positive, but uneven p orbitals, which aren't counted, often outweigh it.", "The isomer shift is against a source in Pt, from the density at the nucleus by a straight line that is fitted to the measured shifts of 12 sites. It misses those by nearly a fifth of their range, so the shift isn't given as a value.", "The remaining notes are on the crystal's structure and ground state.", "The magnetic order is undecided, since the lowest states are too close to rank with confidence."]}, "run_times": {"this_property": ["r²SCAN single point with electric field gradients (12 atoms, 1,080 k-points, spin-polarised): 60 s on 16 vCPUs (Intel Xeon).", "r²SCAN single point with electric field gradients on a coarser k-mesh as a check (12 atoms, 540 k-points, spin-polarised): 1.8 min on 16 vCPUs (Intel Xeon).", "r²SCAN single point (12 atoms, 540 k-points, spin-polarised): 56 s on 16 vCPUs (AMD EPYC).", "Together these used 60 vCPU-minutes."]}}